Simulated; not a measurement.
{"formula": "C7H15F6N2O2P", "space_group": "P2_1", "property": "relaxed structure and formation energy", "method": {"name": "r²SCAN+rVV10", "program": "dft", "known_error": "On molecular and organic crystals with hydrogen in our tests, none with a Hubbard U, it put 14 formation energies 0.1 eV per atom below their measured enthalpies, and made volumes 5% too small, on average. Its competing phases and elements may have used any of our builds. Put on one zero, their energies agreed within 0.13 meV per atom in nine of ten, but about one magnetic run in fifty ended in another state."}, "notes": ["The hull is built from a list of measured and predicted phases of these elements, in the same method. Most of those were relaxed by a learned potential and then loosely by DFT, which in a few left the potential's cell as it was.", "The formation energy leaves out zero-point energy, which matters with so much hydrogen, and in our tests those of compounds rich in N–H bonds lay 0.06 to 0.19 eV per atom below their measured enthalpies.", "The cohesive energy is relative to free atoms, and not to free molecules.", "An organic compound can lie far above the hull and still keep, since its bonds change only over high barriers.", "The groups are judged by their atoms' distances, and leave out bonds to metals.", "A label such as C1 counts that element's sites, in the structure's order.", "The formation energy is relative to graphite, H₂ molecules, black P (measured enthalpies usually start from red P or else from white P, which lies higher), O₂ molecules, N₂ molecules and F₂ molecules.", "Our list of phases has no other structure of this formula, so none was compared.", "In a crystal of molecules, the gap in r²SCAN+rVV10 was typically 35 to 45% narrower than by G₀W₀ in our tests."], "caution": "Some of these results are doubtful; see the notes after them.", "values": {"formation_energy_eV_per_atom": -0.838, "energy_above_hull_meV_per_atom": 186, "cohesive_energy_eV_per_atom": 4.27, "band_gap_eV": 5.27, "gap_is_direct": true, "least_direct_gap_eV": 5.27, "density_g_per_cm3": 1.85, "volume_Å3_per_atom": 8.27, "magnetic_order": "none", "covalent_groups_of_non_metals_per_formula_unit": {"C7H15N2O2": 1, "PF6": 1}, "dimensions_of_bonding": 0, "is_polar": true, "nearest_neighbours_Å": {"H–O": 0.97, "H–N": 1.02, "C–H": 1.09, "C–N": 1.27, "C–O": 1.34, "P–F": 1.6}, "neighbours": {"C1, C4 and C5": "2 H at 1.09 Å (109 to 110° apart), 1 N at 1.50 to 1.52 Å and 1 C at 1.50 to 1.51 Å (N–C–C 111 to 115°)", "C2": "1 N at 1.27 Å, 1 O at 1.34 Å (N–C–O 117°) and 1 C at 1.51 Å", "C3 and C7": "2 H at 1.09 Å (108° apart), 1 O at 1.42 to 1.44 Å and 1 C at 1.50 to 1.51 Å (O–C–C 111 to 114°)", "C6": "3 H at 1.09 Å and 1 N at 1.50 Å", "H1, H2, H4, H6, H7, H8, H9, H10, H11, H12, H13, H14 and H15": "1 C at 1.09 Å", "H3": "1 O at 0.97 Å, facing 1 F at 2.04 Å (O–H···F 166°)", "H5": "1 N at 1.02 Å, facing 1 F at 2.87 Å (N–H···F 139°, beyond van der Waals contact)", "P": "6 F at 1.60 to 1.64 Å", "O1": "2 C at 1.34 and 1.44 Å (121° apart)", "O2": "1 H at 0.97 Å and 1 C at 1.42 Å", "N1": "1 H at 1.02 Å and 1 C at 1.27 Å", "N2": "4 C (3 at 1.50 and 1 at 1.52 Å)", "F1, F2, F3, F4, F5 and F6": "1 P at 1.60 to 1.64 Å"}, "lowest_mixture_of_other_formulas": [{"formula": "NH4HF2", "space_group": "Pmna", "share_of_atoms": 0.336, "formation_energy_eV_per_atom": -1.183, "structure_is_from": "the Materials Project"}, {"formula": "C", "share_of_atoms": 0.182}, {"formula": "NH4HPO3F", "space_group": "P-1", "share_of_atoms": 0.179, "formation_energy_eV_per_atom": -1.442, "structure_is_from": "the Materials Project"}, {"formula": "CH4", "space_group": "I-43m", "share_of_atoms": 0.151, "formation_energy_eV_per_atom": -0.258, "structure_is_from": "the Materials Project"}, {"formula": "(H3O)PF6", "space_group": "P-1", "share_of_atoms": 0.128, "formation_energy_eV_per_atom": -2.203, "structure_is_by_analogy": true}, {"formula": "PNH3F5", "space_group": "P2_1/c", "share_of_atoms": 0.023, "formation_energy_eV_per_atom": -1.989, "structure_is_from": "the Materials Project"}], "energy_above_that_mixture_meV_per_atom": 186}, "structure": {"cell": {"a": 6.251, "b": 7.971, "c": 11.326, "beta": 104.77}, "sites": [["C", "2a", -0.0034, 0, 0.2119], ["C", "2a", 0.0812, 0.4185, 0.9121], ["C", "2a", 0.2743, 0.7831, 0.1156], ["C", "2a", 0.2932, 0.0614, 0.3923], ["C", "2a", 0.3295, 0.8383, 0.2461], ["C", "2a", 0.3305, 0.1391, 0.1863], ["C", "2a", 0.4728, 0.6175, 0.552], ["H", "2a", 0.0702, 0.6264, 0.7913], ["H", "2a", 0.0635, 0.4252, 0.7222], ["H", "2a", 0.1794, 0.5166, 0.5028], ["H", "2a", 0.1823, 0.1649, 0.3981], ["H", "2a", 0.3509, 0.5357, 0.9458], ["H", "2a", 0.2498, 0.953, 0.4403], ["H", "2a", 0.2506, 0.7565, 0.2996], ["H", "2a", 0.2746, 0.2629, 0.2056], ["H", "2a", 0.2664, 0.1135, 0.0893], ["H", "2a", 0.3084, 0.6493, 0.1148], ["H", "2a", 0.3716, 0.8473, 0.0618], ["H", "2a", 0.4348, 0.7314, 0.5964], ["H", "2a", 0.47, 0.6487, 0.4578], ["H", "2a", 0.49, 0.6337, 0.7872], ["H", "2a", 0.4925, 0.338, 0.7151], ["P", "2a", 0.1711, -0.0053, 0.7218], ["O", "2a", 0.0443, 0.8023, 0.0528], ["O", "2a", 0.3203, 0.4868, 0.557], ["N", "2a", 0.2723, 0.4446, 0.9816], ["N", "2a", 0.243, 0.0116, 0.2588], ["F", "2a", 0.079, 0.1348, 0.615], ["F", "2a", 0.0925, 0.8478, 0.6198], ["F", "2a", 0.0702, 0.4908, 0.2511], ["F", "2a", 0.2493, 0.1418, 0.8199], ["F", "2a", 0.2574, 0.8545, 0.8255], ["F", "2a", 0.4094, -0.0019, 0.6912]], "relaxed_in": "r²SCAN+rVV10", "before_relaxation": {"source": "a measured one from the Crystallography Open Database", "space_group": "P2_1", "cell": {"a": 6.338, "b": 8.186, "c": 11.115, "beta": 100.48}, "sites": [["C", "2a", 0.0277, 0, 0.2006], ["C", "2a", 0.0551, 0.4134, 0.9177], ["C", "2a", 0.296, 0.7924, 0.0851], ["C", "2a", 0.3147, 0.0538, 0.3729], ["C", "2a", 0.3497, 0.8397, 0.2179], ["C", "2a", 0.3536, 0.1349, 0.1618], ["C", "2a", 0.4535, 0.6018, 0.5772], ["H", "2a", 0.0293, 0.6128, 0.8056], ["H", "2a", 0.0309, 0.4445, 0.7335], ["H", "2a", 0.1908, 0.4934, 0.5603], ["H", "2a", 0.2205, 0.146, 0.3863], ["H", "2a", 0.2762, 0.5142, 0.9528], ["H", "2a", 0.2769, 0.9597, 0.4208], ["H", "2a", 0.285, 0.7599, 0.2674], ["H", "2a", 0.2901, 0.2414, 0.1741], ["H", "2a", 0.3171, 0.1045, 0.0753], ["H", "2a", 0.3394, 0.6776, 0.076], ["H", "2a", 0.3791, 0.8619, 0.0376], ["H", "2a", 0.4115, 0.6949, 0.6246], ["H", "2a", 0.4388, 0.6359, 0.4907], ["H", "2a", 0.4901, 0.6414, 0.8136], ["H", "2a", 0.4928, 0.3369, 0.7546], ["P", "2a", 0.1306, 0.002, 0.7103], ["O", "2a", 0.0689, 0.8095, 0.035], ["O", "2a", 0.319, 0.4669, 0.5864], ["N", "2a", 0.2392, 0.43, 0.9656], ["N", "2a", 0.2672, 0.0086, 0.238], ["F", "2a", 0.0309, 0.1511, 0.626], ["F", "2a", 0.0538, 0.8809, 0.5967], ["F", "2a", 0.094, 0.4798, 0.2483], ["F", "2a", 0.2069, 0.1242, 0.8199], ["F", "2a", 0.224, 0.85, 0.792], ["F", "2a", 0.3539, 0.0219, 0.6666]]}}, "measured": ["The calculation began from the structure of COD 7112606 (Chem.Commun., 2014, doi:10.1039/C3CC49759C)."], "notes_on_the_results": {"notes": ["DFT reaches this structure both by itself and after a learned potential has taken the relaxation's first steps. No distortion of lower symmetry was looked for, except any that an order of spins or orbitals brings, so the crystal may be unstable against one.", "The crystal's relaxation moved far from the starting structure.", "The strongest bonds, judged by their lengths, form separate C₇H₁₅O₂N₂ and PF₆ groups, and the shortest contact between those is H–F at 2.04 Å. Between atoms other than H it is C–F at 2.76 Å.", "No moments survive from a start with parallel spins.", "The band gap is direct, at Γ. The valence bands are as high at the zone-boundary point k = (0, 0, 0.5), to within 0.01 eV. Here k is in the reciprocal axes of the conventional cell."]}, "run_times": {"relaxation_and_ground_state": ["The learned potential PET-MAD, first guess at the structure, which DFT may not use (66 atoms): 41 s on 4 vCPUs (Intel Xeon).", "r²SCAN+rVV10 single point, 2 runs (66 atoms, spin-polarised): 15 s (16 k-points) and 23 s (24 k-points) on 16 vCPUs (AMD EPYC).", "r²SCAN+rVV10 relaxation, 5 runs (66 atoms): from 12 s (24 k-points, 2 steps) to 40 s (24 k-points, 13 steps) on 16 vCPUs, summing to 2.1 min.", "r²SCAN+rVV10 single point with band energies, 2 runs (66 atoms, 24 k-points): 19 s (bands at 21 k-points) and 46 s (bands at 74 k-points) on 16 vCPUs.", "Together these used 64 vCPU-minutes."]}}